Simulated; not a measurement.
{"formula": "NdAlGe", "space_group": "I4_1md", "property": "sound speeds, the Debye temperature, and rough estimates of the thermal conductivity", "method": {"name": "Christoffel's equation for sound, starting from the crystal as relaxed in PBEsol", "program": "dft", "run_in": "PBEsol", "by_quantity": ["Debye temperature, longitudinal speed of sound, transverse speed of sound: PBEsol, from the elastic constants"], "in_general": "The elastic constants, from strained cells in the ground state's own method, give the speeds and the Debye temperature. Cahill's model gives the conductivity of a glass, and Slack's formula a rough one for the crystal, with no scattering calculated and the anharmonicity guessed from Poisson's ratio. In our test on 51 measured crystals, with r²SCAN's elastic constants, Slack's was typically off by a factor of 2.6, either way. The ground state's own program gives the stresses. Our own scripts fit the elastic constants to them, and apply the published formulas.", "caveats": ["Our PAW files hold the 4f electrons of Nd in the core, as those of a trivalent ion, so its 4f moments and levels are left out unless a method treats that shell by name."]}, "structure": {"cell": {"a": 4.211, "c": 14.654}, "sites": [["Nd", "4a", 0, 0, 0], ["Al", "4a", 0, 0, 0.4159], ["Ge", "4a", 0, 0, 0.5816]], "relaxed_in": "PBEsol", "starting_structure": "a calculated one from the Materials Project"}, "values": {"longitudinal_sound_speed_of_a_polycrystal_in_km/s": 5.1, "shear_sound_speed_of_a_polycrystal_in_km/s": 3.06, "Debye_mean_of_the_sound_speeds_in_km/s": 3.37, "highest_sound_speed_in_any_direction_in_km/s": 5.41, "lowest_sound_speed_in_any_direction_in_km/s": 2.59, "acoustic_impedance_of_a_polycrystal_in_MRayl": 31.8, "Debye_temperature_from_the_elastic_constants_in_K": 360, "least_lattice_thermal_conductivity_at_300_K_by_Cahill's_model_in_W/(m_K)": 0.74, "lattice_thermal_conductivity_at_300_K_by_Slack's_formula_in_W/(m_K)": null}, "notes_on_the_results": {"notes": ["Sound, from the elastic constants by the DFT code's PBEsol: in a polycrystal 5.10 km/s lengthwise and 3.06 in shear, from a bulk modulus of 84.7 GPa, a shear modulus of 58.2 GPa and a density of 6.23 g/cm³. Its acoustic impedance is 31.8 MRayl.", "The three waves' speeds in km/s are 4.65, 3.45 and 3.17 along a; 5.41, 3.17 and 3.17 along c. Over all directions they range from 2.59 to 5.41.", "Debye temperature: 360 K, from a mean speed of 3.37 km/s, which is over the single crystal's directions and weights the slowest waves most.", "Cahill's model gives 0.74 W/(m K) at 300 K for the conductivity that its lattice would have as a glass, which is roughly the least that it could have.", "In PBEsol it is a metal, whose electrons carry and scatter heat, so Slack's estimate is left out."]}, "run_times": {"this_calculation": ["PBEsol relaxation in a fixed cell for the elastic constants, 4 runs (6 atoms, 16×16×16 k-mesh): from 44 s (4 steps) to 4.2 min (6 steps) on 16 vCPUs, summing to 7.9 min."]}}